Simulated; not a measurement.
{"formula": "BaAg2In10", "space_group": "Fmmm", "property": "Bader charges", "method": {"name": "r²SCAN, with Bader's analysis of the density", "program": "our DFT code", "known_error": "In our tests on over 100 crystals, our DFT code's and VASP's mean charges of an element differed by 0.01 e in the median, and by about 0.3 e at most, in perchlorates, where our DFT code's match a calculation with all the electrons."}, "notes": ["Sites are numbered by element in the order of the structure's list, and are given only where an element's atoms differ by 0.05 e or more.", "A Bader charge is not an oxidation state: in a salt it's usually smaller, and in an alloy it also counts how the atoms share the space.", "Our own script averages the atoms' charges, and gives any maximum of the density on a bond between two like atoms of a non-metal or metalloid to those atoms.", "Electrons between the atoms, as in an electride, count as an atom's unless the density has a maximum there."], "values": {"mean_charges_e": {"Ba": 1.25, "Ag": -0.35, "In": -0.05}, "charges_of_unlike_sites_e": {"In1": -0.11, "In2": -0.12, "In3": 0.03}, "mean_basin_volumes_Å3": {"Ba": 30.2, "Ag": 21.1, "In": 26.7}}, "structure": {"cell": {"a": 5.848, "b": 13.707, "c": 16.967}, "sites": [["Ba", "4a", 0, 0, 0], ["Ag", "8d", 0.25, 0, 0.25], ["In", "8e", 0.25, 0.25, 0], ["In", "16m", 0, 0.1106, 0.3769], ["In", "16m", 0, 0.1706, 0.1847]], "relaxed_in": "r²SCAN", "starting_structure": "a calculated one from the Alexandria database"}, "ground_state": {"method": "r²SCAN", "program": "our DFT code", "energy_above_hull_meV_per_atom": 55, "magnetic_order": "none"}, "run_times": {"this_property": ["Our DFT code, r²SCAN single point with Bader charges (13 atoms, 324 k-points): 31 s on 16 vCPUs (Intel Xeon)."]}}